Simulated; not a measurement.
{"conductor": "Ru (hcp)", "grain_boundary": "asymmetric 86° boundary (8 -9 1 5)/(4 -3 -1 -15)", "guest": "O", "series": ["One O atom in each repeat of the asymmetric 86° boundary (8 -9 1 5)/(4 -3 -1 -15) of Ru (hcp)"], "method_of_the_energies": "Plane-wave PAW DFT in our DFT code, at 0 K, without vibrations or spin–orbit coupling. The periodic cell has 234 atoms, and two boundaries about 16 Å apart, which an inversion makes alike. r²SCAN relaxed its atoms (to 0.015 eV/Å, on a coarser mesh, and without the program's test for saddles) and its third vector. The energies are single points on a mesh of 20 k-points in the whole zone, in a single layer along the normal, with a Gaussian smearing of 0.15 eV extrapolated to none, and with the search for lower electronic states on. Those in PBEsol and RPBE are on r²SCAN's structures, scaled evenly to each method's own bulk volume. The plane waves fade out smoothly around 540 eV in r²SCAN, 510 eV in PBEsol and 510 eV in RPBE. The segregation energy is the cost of moving the guest to the boundary from the perfect crystal, so a negative one favours the boundary. In the perfect crystal the guest has the lowest of 3 forms that r²SCAN relaxed, in holes that a learned potential proposed or in an atom's place. That cell is fixed, and has 144 sites and 66 k-points. Any of the host's atoms that are gained or lost count at the bulk's energy. The clean boundary has the same cutoffs and k-points.", "method_of_the_resistance": "Landauer transmission at zero bias between two semi-infinite perfect crystals, from plane-wave PAW DFT in our DFT code, in r²SCAN, PBEsol and LAK (the meta-GGA of Lebeda, Aschebrock and Kümmel), all on one structure. The junction's potential comes from a slab of 350 atoms, with about 15 Å or more of each crystal, k-points that span 38 Å or more, a Gaussian smearing of 0.1 eV and no search for lower electronic states. Each crystal's potential comes from a bulk run of its own. The plane waves fade out smoothly around 540 eV in r²SCAN, 510 eV in PBEsol and 570 eV in LAK. The conductance per area, G, is averaged over the electrons' energies at 300 K, with the atoms at rest, and is summed over 52 inequivalent k-points in r²SCAN, on a fixed mesh of 10×10. With G₁ and G₂ the perfect crystals' ballistic conductances, the specific resistance is 1/G − (1/G₁ + 1/G₂)/2, a formula that takes the arriving electrons' directions to be randomised. 1 fΩ m² is 10⁻¹⁵ Ω m². The junction is one boundary of the periodic cell, cut midway to the next on each side, and not relaxed again. The program's second, refined self-consistent run was left out.", "structure_found_by": "The clean boundary is the lowest that r²SCAN relaxed after a search on learned potentials. The learned potential PET-MAD relaxed one O atom in each of 161 of the boundary's holes, which gave 143 unlike sites that lie within 4 Å of its plane and beside a disturbed atom. This series takes that potential's three lowest, and others spread evenly over its ranks. This one was number 42 from the lowest, and r²SCAN relaxed it, with no annealing. The guests repeat with the cell.", "tests": "For three lone O and C atoms at such boundaries in Ru and Cu, finer meshes at the boundary changed the segregation energy by at most 0.025 eV (2.5%). A finer sum over k-points, with 15 Å of each crystal in place of 11, changed the added resistance by at most 3% of itself. Thicker grains weren't tested with a guest. Without one, grains about 1.7 times as thick changed the resistance by 7% in MoSi2, by 4% in Cu and by under 2% in seven other conductors. On 15 ordered grain boundaries in 11 conductors, 25 Å of each crystal in the slab changed the resistance by at most 0.5%. As a second code, SIESTA with TBtrans repeated 21 of our smaller general boundaries and faults in PBEsol, on the same structures and by the same formula. Of those, 9 had guests, and all were drawn at random. Our DFT code's whole resistance differed from SIESTA's by a median 0.9%, and by at most 19%.", "lab_check": "We found no usable measurement of what a known amount of an impurity adds to a boundary's resistance. On elemental metals' clean boundaries this method missed its lab check, as in earlier studies, since real polycrystals resisted up to several times as much. These energies haven't been compared with measurements.", "geometry": {"chosen": "At random, from the boundaries with unlike planes on the two sides that fit a small periodic cell, are turned by over 15° and lie over 10° from a symmetric one. It stands for a general boundary, but isn't a draw from a real film's.", "lower grain": {"plane": "(8 -9 1 5)", "along_x": "[0 -1 1 -2]"}, "upper grain": {"plane": "(4 -3 -1 -15)", "along_x": "[-2 -5 7 0]"}, "disorientation_deg": 86, "that_smallest_equivalent_rotation's_axis_from_the_boundary's_normal_deg": 52, "largest_strain_of_either_grain_in_the_plane_percent": 0.14, "r²SCAN_lattice_constants_A": [2.704, 2.704, 4.262]}, "guests_per_nm2": 0.97, "segregation_energy_eV": {"r²SCAN": -1.7, "PBEsol": -1.72, "RPBE": -1.58}, "resistance": {"r²SCAN": {"specific_resistance_fOhm_m2": 0.844, "conductance_per_fOhm_m2": 0.6881, "perfect_crystal's_ballistic_conductance_per_fOhm_m2": {"lower grain": 1.53, "upper grain": 1.76}, "percent_of_channels_reflected": {"lower grain": 55.2, "upper grain": 60.9}, "percent_that_must_reflect_for_want_of_a_channel_at_the_same_wavevector_of_this_cell": {"lower grain": 0.0, "upper grain": 13.0}, "change_in_the_resistance_on_every_other_k_point_percent": 0.6}, "PBEsol": {"specific_resistance_fOhm_m2": 0.845, "conductance_per_fOhm_m2": 0.6861, "perfect_crystal's_ballistic_conductance_per_fOhm_m2": {"lower grain": 1.53, "upper grain": 1.75}, "percent_of_channels_reflected": {"lower grain": 55.1, "upper grain": 60.9}, "percent_that_must_reflect_for_want_of_a_channel_at_the_same_wavevector_of_this_cell": {"lower grain": 0.0, "upper grain": 13.0}, "change_in_the_resistance_on_every_other_k_point_percent": 0.3}, "LAK": {"specific_resistance_fOhm_m2": 0.852, "conductance_per_fOhm_m2": 0.6849, "perfect_crystal's_ballistic_conductance_per_fOhm_m2": {"lower grain": 1.54, "upper grain": 1.77}, "percent_of_channels_reflected": {"lower grain": 55.4, "upper grain": 61.3}, "percent_that_must_reflect_for_want_of_a_channel_at_the_same_wavevector_of_this_cell": {"lower grain": 0.0, "upper grain": 13.0}, "change_in_the_resistance_on_every_other_k_point_percent": 0.7}}, "its_range_across_methods_as_percent_of_their_mean": 1.0, "resistivity_that_one_such_boundary_across_a_line_every_10_nm_would_add_uOhm_cm": {"r²SCAN": 8.44, "PBEsol": 8.45, "LAK": 8.52}, "the_clean_boundary": {"r²SCAN_energy_J_m2": 2.27, "specific_resistance_fOhm_m2": {"r²SCAN": 0.814, "PBEsol": 0.816, "LAK": 0.822}}, "added_resistance": {"fOhm_m2": {"r²SCAN": 0.03, "PBEsol": 0.029, "LAK": 0.03}, "as_percent_of_the_clean": {"r²SCAN": 3.6, "PBEsol": 3.6, "LAK": 3.6}, "agreement": "Every method has the resistance rise.", "fOhm_m2_on_every_other_k_point": {"r²SCAN": 0.028, "PBEsol": 0.027, "LAK": 0.029}}, "the_boundary": {"about": "In r²SCAN, against the perfect crystal with as many atoms. An atom is disturbed if its dozen or so nearest neighbours lie, as a root mean square, over 0.26 Å from their places on either side. Those counts, the distances and the holes are of the host's atoms alone. A guest's neighbours reach to 1.25 times its shortest bond to another element, allowing for the atoms' sizes.", "guests": [{"height_over_the_boundary's_plane_A": 0.6, "neighbours_A": [["Ru", 1.97], ["Ru", 1.98], ["Ru", 1.99], ["Ru", 2.01]], "Voronoi_volume_A3": 11.2, "Bader_charge_e": -0.99}], "the_guest_in_the_bulk": {"sort": "an added atom", "neighbours_A": [["Ru", 1.88], ["Ru", 1.91], ["Ru", 1.91], ["Ru", 1.91]], "Voronoi_volume_A3": 9.9, "Bader_charge_e": -0.98}, "farthest_that_a_host_atom_moved_A": 0.51, "with_the_guests": {"repeat's_area_A2": 103.6, "excess_volume_A3_per_A2": 0.41, "disturbed_atoms_per_nm2": 39.6, "thickness_of_their_layer_A": 6.8, "change_in_pairs_within_3.24_A_per_nm2": {"Ru–Ru": -23.2}, "shortest_distances_A": {"Ru–Ru": {"here": 2.39, "in_the_bulk": 2.64}}, "roomiest_hole's_distance_to_its_atoms_A": {"here": 2.15, "in_the_bulk": 1.89}}, "clean": {"repeat's_area_A2": 103.6, "excess_volume_A3_per_A2": 0.33, "disturbed_atoms_per_nm2": 38.6, "thickness_of_their_layer_A": 6.7, "change_in_pairs_within_3.24_A_per_nm2": {"Ru–Ru": -19.3}, "shortest_distances_A": {"Ru–Ru": {"here": 2.38, "in_the_bulk": 2.64}}, "roomiest_hole's_distance_to_its_atoms_A": {"here": 2.19, "in_the_bulk": 1.89}}}, "structure": {"repeat_in_the_plane_A": [[9.7382, 0.0, 0.0], [0.3638, 10.6345, 0.0]], "lower_crystal": {"fills_the_heights_below_A": -0.13, "vectors_A": [[9.7382, 0.0, 0.0], [0.3638, 10.6345, 0.0], [1.1266, -2.4437, 0.2608]], "atoms_A": [["Ru", 5.617, 1.09, -0.022], ["Ru", 4.123, 0.629, 2.108]]}, "atoms_between_A": [["Ru", 5.618, 1.088, -0.017], ["Ru", 4.484, 9.546, 0.017], ["Ru", 7.106, 9.278, 0.233], ["Ru", 5.615, 7.103, 0.284], ["Ru", 8.233, 6.832, 0.503], ["Ru", 6.733, 4.657, 0.55], ["Ru", 9.359, 4.392, 0.77], ["Ru", 7.857, 2.218, 0.811], ["Ru", 0.748, 1.952, 1.024], ["Ru", 9.35, 10.405, 1.064], ["Ru", 2.24, 10.137, 1.289], ["Ru", 0.74, 7.959, 1.312], ["Ru", 3.365, 7.701, 1.534], ["Ru", 1.869, 5.518, 1.584], ["Ru", 4.497, 5.252, 1.807], ["Ru", 2.999, 3.076, 1.848], ["Ru", 5.611, 2.809, 2.062], ["Ru", 4.128, 0.626, 2.114], ["Ru", 6.737, 0.367, 2.317], ["Ru", 5.621, 8.828, 2.369], ["Ru", 8.235, 8.551, 2.585], ["Ru", 6.751, 6.376, 2.637], ["Ru", 9.361, 6.107, 2.838], ["Ru", 7.879, 3.925, 2.914], ["Ru", 0.761, 3.674, 3.112], ["Ru", 8.986, 1.491, 3.139], ["Ru", 1.892, 1.224, 3.341], ["Ru", 0.76, 9.68, 3.421], ["Ru", 3.383, 9.406, 3.621], ["Ru", 1.855, 7.246, 3.662], ["Ru", 4.493, 6.982, 3.835], ["Ru", 2.974, 4.807, 3.944], ["Ru", 5.618, 4.523, 4.168], ["Ru", 4.094, 2.336, 4.215], ["Ru", 6.718, 2.065, 4.42], ["Ru", 5.572, 10.516, 4.508], ["Ru", 8.215, 10.286, 4.64], ["Ru", 6.733, 8.107, 4.747], ["Ru", 9.371, 7.831, 4.937], ["Ru", 7.887, 5.652, 5.0], ["Ru", 9.007, 3.261, 5.237], ["Ru", 0.756, 5.407, 5.253], ["Ru", 0.392, 0.774, 5.374], ["Ru", 1.865, 2.935, 5.529], ["Ru", 1.909, 8.976, 5.761], ["Ru", 2.982, 0.499, 5.802], ["Ru", 3.017, 6.557, 5.906], ["Ru", 4.529, 8.696, 6.101], ["Ru", 5.607, 6.281, 6.148], ["Ru", 4.116, 4.037, 6.245], ["Ru", 6.755, 3.767, 6.47], ["Ru", 5.273, 1.6, 6.626], ["Ru", 7.924, 1.373, 6.63], ["Ru", 9.358, 9.566, 6.858], ["Ru", 6.742, 9.868, 6.867], ["Ru", 7.886, 7.358, 7.102], ["Ru", 0.867, 7.158, 7.296], ["Ru", 9.015, 4.951, 7.387], ["Ru", 1.934, 4.681, 7.509], ["Ru", 3.005, 2.093, 7.811], ["Ru", 0.545, 1.239, 7.838], ["Ru", 4.007, 5.921, 8.156], ["Ru", 4.112, 10.225, 8.188], ["Ru", 6.537, 5.555, 8.357], ["Ru", 1.491, 9.563, 8.549], ["Ru", 5.025, 3.498, 8.551], ["Ru", 5.803, 8.145, 8.653], ["Ru", 6.798, 0.952, 8.803], ["Ru", 8.517, 2.797, 8.923], ["Ru", 8.269, 9.103, 9.029], ["Ru", 1.108, 3.242, 9.229], ["O", 6.847, 3.8, 9.291], ["Ru", 3.223, 7.949, 9.384], ["Ru", 0.533, 7.368, 9.731], ["Ru", 4.644, 1.457, 9.953], ["Ru", 2.106, 0.896, 10.023], ["Ru", 7.812, 6.782, 10.026], ["Ru", 9.21, 0.37, 10.3], ["Ru", 5.093, 6.078, 10.394], ["Ru", 2.455, 5.495, 10.429], ["Ru", 9.556, 4.979, 10.667], ["Ru", 6.895, 10.311, 10.819], ["Ru", 4.345, 9.711, 10.896], ["Ru", 1.698, 9.2, 11.134], ["Ru", 6.963, 4.409, 11.162], ["Ru", 4.34, 3.748, 11.242], ["Ru", 8.854, 8.637, 11.512], ["Ru", 1.774, 3.179, 11.556], ["Ru", 6.202, 7.982, 11.71], ["Ru", 8.815, 2.579, 11.715], ["Ru", 3.559, 7.391, 11.959], ["Ru", 6.222, 1.982, 12.033], ["Ru", 0.974, 6.767, 12.221], ["Ru", 3.575, 1.339, 12.258], ["Ru", 0.949, 0.788, 12.487], ["Ru", 8.103, 6.213, 12.535], ["Ru", 8.091, 0.205, 12.782], ["Ru", 5.44, 5.575, 12.835], ["Ru", 2.85, 4.995, 12.997], ["Ru", 5.787, 10.189, 13.094], ["Ru", 0.212, 4.39, 13.243], ["Ru", 3.197, 9.633, 13.291], ["Ru", 7.35, 3.778, 13.582], ["Ru", 0.597, 9.027, 13.604], ["Ru", 4.709, 3.193, 13.803], ["Ru", 7.696, 8.423, 13.844], ["Ru", 2.091, 2.6, 14.095], ["Ru", 5.08, 7.824, 14.109], ["Ru", 9.218, 2.024, 14.335], ["Ru", 2.464, 7.224, 14.353], ["Ru", 6.586, 1.416, 14.574], ["Ru", 9.588, 6.629, 14.6], ["Ru", 3.959, 0.833, 14.861], ["Ru", 6.962, 6.048, 14.902], ["Ru", 1.339, 0.238, 15.083], ["Ru", 4.33, 5.44, 15.182], ["Ru", 8.82, 10.275, 15.359], ["Ru", 1.715, 4.86, 15.387]], "upper_crystal": {"fills_the_heights_above_A": 15.523, "vectors_A": [[-9.7382, 0.0, 0.0], [-0.3638, -10.6345, 0.0], [-2.6212, -0.5951, 0.2604]], "atoms_A": [["Ru", 1.714, 4.855, 15.414], ["Ru", 2.091, 2.613, 14.069]]}}, "run_times": ["relaxations of the guest in the boundary's holes, on the learned potential PET-MAD (234 atoms): 521 s on 32 vCPUs (Intel Xeon).", "r²SCAN relaxation of the boundary with its guest, in our DFT code (234 atoms): 22 s on one H200.", "r²SCAN single points of the grains' perfect crystals, in our DFT code, 2 runs (2 atoms): 8 to 21 s each on one H200.", "r²SCAN relaxation of the clean boundary, in our DFT code (232 atoms): 12 s on one H200.", "relaxations of the guest in the perfect crystal's holes, on the learned potential PET-MAD (145 atoms): 95 s on 16 vCPUs (Intel Xeon).", "r²SCAN relaxation of the guest in the perfect crystal, in our DFT code, 3 runs (144 to 145 atoms): 184 to 344 s each on 16 vCPUs (AMD EPYC).", "r²SCAN single point of the perfect supercell, in our DFT code (144 atoms): 56 s on 16 vCPUs (AMD EPYC).", "r²SCAN single point of the guest in the perfect crystal, in our DFT code (145 atoms): 90 s on one H200.", "r²SCAN single point of the perfect supercell, in our DFT code (144 atoms): 72 s on one H200.", "PBEsol relaxation of the bulk, in our DFT code (2 atoms): 8 s on 16 vCPUs (AMD EPYC).", "PBEsol single point of the guest in the perfect crystal, in our DFT code (145 atoms): 56 s on one H200.", "PBEsol single point of the perfect supercell, in our DFT code (144 atoms): 40 s on one H200.", "RPBE relaxation of the bulk, in our DFT code (2 atoms): 9 s on 16 vCPUs (AMD EPYC).", "RPBE single point of the guest in the perfect crystal, in our DFT code (145 atoms): 57 s on one H200.", "RPBE single point of the perfect supercell, in our DFT code (144 atoms): 44 s on one H200.", "r²SCAN single point of the bicrystal with its guests, in our DFT code (234 atoms): 190 s on one H200.", "PBEsol single point of the bicrystal with its guests, in our DFT code (234 atoms): 96 s on one H200.", "PBEsol single points of the grains' perfect crystals, in our DFT code (2 atoms): 9 s on one H200.", "RPBE single point of the bicrystal with its guests, in our DFT code (234 atoms): 49 s on one H200.", "RPBE single points of the grains' perfect crystals, in our DFT code (2 atoms): 10 s on one H200.", "r²SCAN single point of the bicrystal, in our DFT code (232 atoms): 176 s on one H200.", "PBEsol single point of the bicrystal, in our DFT code (232 atoms): 81 s on one H200.", "RPBE single point of the bicrystal, in our DFT code (232 atoms): 50 s on one H200.", "r²SCAN transmission in our DFT code, 2 runs (349 to 350 atoms): 325 to 351 s each on one H200.", "PBEsol transmission in our DFT code, 2 runs (349 to 350 atoms): 302 to 316 s each on one H200.", "LAK transmission in our DFT code, 2 runs (349 to 350 atoms): 365 to 375 s each on one H200.", "r²SCAN relaxation of the boundary with its guests taken out again, in our DFT code (232 atoms): 19 s on one H200."]}